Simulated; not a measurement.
{"formula": "SrCu5", "space_group": "P6/mmm", "property": "relaxed structure and formation energy", "method": {"name": "r²SCAN", "program": "dft", "known_error": "On alloys and other crystals with few anions or none in our tests, it missed measured formation enthalpies by 0.05 eV per atom and volumes by 1.5% on average."}, "notes": ["A learned potential took the relaxation's first steps, and DFT finished it. No distortion of lower symmetry was looked for, except any that an order of spins or orbitals brings, so the crystal may be unstable against one.", "The hull is built from a list of measured and predicted phases of these elements, in the same method. Most of those were relaxed by a learned potential and then loosely by DFT, which in a few left the potential's cell as it was.", "In our tests the cohesive energies of 22 transition metals missed by 0.4 eV per atom on average, and a compound carries its elements' errors in proportion.", "The states at the Fermi level are averaged over about 0.1 eV.", "A label such as Cu1 counts that element's sites, in the structure's order.", "The formation energy is relative to fcc Sr (ferromagnetic in r²SCAN, unlike the real metal; the moments lower it by about 8 meV per atom) and fcc Cu.", "Our list of phases has no other structure of this formula, so none was compared."], "structure": {"cell": {"a": 5.231, "c": 3.968}, "sites": [["Sr", "1a", 0, 0, 0], ["Cu", "2c", "1/3", "2/3", 0], ["Cu", "3g", 0.5, 0, 0.5]], "relaxed_in": "r²SCAN", "before_relaxation": {"source": "a measured one from the Crystallography Open Database", "space_group": "P6/mmm", "cell": {"a": 5.261, "c": 4.058}, "sites": [["Sr", "1a", 0, 0, 0], ["Cu", "2c", "1/3", "2/3", 0], ["Cu", "3g", 0.5, 0, 0.5]]}}, "values": {"formation_energy_eV_per_atom": -0.048, "energy_above_hull_meV_per_atom": 0, "cohesive_energy_eV_per_atom": 3.59, "band_gap_eV": 0.0, "states_at_fermi_level_per_eV_per_atom": 0.47, "unenhanced_sommerfeld_coefficient_mJ_per_K2_per_mol_of_atoms": 1.1, "density_g_per_cm3": 7.16, "volume_Å3_per_atom": 15.67, "magnetic_order": "none", "dimensions_of_bonding": 3, "is_polar": false, "nearest_neighbours_Å": {"Cu–Cu": 2.49, "Sr–Cu": 3.02}, "neighbours": {"Sr": "18 Cu (6 at 3.02 and 12 at 3.28 Å)", "Cu1": "9 Cu (6 at 2.49 and 3 at 3.02 Å) and 3 Sr at 3.02 Å", "Cu2": "8 Cu (4 at 2.49 and 4 at 2.62 Å) and 4 Sr at 3.28 Å [icosahedron]"}, "shortest_distances_of_other_pairs_Å": {"Sr–Sr": 3.97}, "lowest_mixture_of_other_formulas": [{"formula": "SrCu3", "space_group": "R-3m", "share_of_atoms": 0.533, "formation_energy_eV_per_atom": -0.062, "structure_is_from": "OQMD"}, {"formula": "SrCu13", "space_group": "Fm-3c", "share_of_atoms": 0.467, "formation_energy_eV_per_atom": -0.031, "structure_is_by_analogy": true}], "energy_above_that_mixture_meV_per_atom": 0}, "measured": ["Measured at an unlisted temperature: a = 5.261 Å and c = 4.058 Å (Bruzzone, Journal of the Less-Common Metals 25, 361, 1971; COD 1524108). The relaxed volume is 3.3% smaller.", "Measured: volume 16.21 Å³/atom (diffraction)."], "notes_on_the_results": {"notes": ["The relaxed crystal is itself among the listed phases, one from the Materials Project, and the Materials Project or the COD lists a sample in its space group.", "No lower state came from starting with parallel spins."]}, "run_times": {"relaxation_and_ground_state": ["r²SCAN single point, 5 runs (6 atoms): from 3 s (441 k-points, light settings) to 27 s (441 k-points, spin-polarised, light settings) on 4 vCPUs, summing to 78 s.", "r²SCAN relaxation (6 atoms, 490 k-points, 5 steps): 33 s on 4 vCPUs (Intel Xeon).", "r²SCAN single point with band energies (6 atoms, 640 k-points, bands at 213 k-points): 27 s on 4 vCPUs (Intel Xeon).", "Together these used 9.2 vCPU-minutes."]}}